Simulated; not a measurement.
{"formula": "Ge2AsS2", "space_group": "C2/m", "property": "lattice thermal conductivity", "of": {"temperature_K": 300}, "method": {"name": "harmonic phonons by finite displacements in r²SCAN+rVV10", "program": "Our DFT code for the forces and phonopy 4.13 for the interpolation, with our own scripts for the force constants and sums", "known_error": "In our tests of r²SCAN, 11 of 136 crystals with a measured structure had an imaginary mode, and in 7 crystals whose lowest mode was at 20i to 73i cm⁻¹, VASP's lay within 9 cm⁻¹ of it."}, "notes": ["The electrons are smeared by 0.15 eV, which weakens any anomaly that comes from the Fermi surface.", "In a metal an imaginary mode can depend on the functional: in our test on a compound without moments, one of about 70i cm⁻¹ in r²SCAN was a real 75 in PBEsol.", "The k-points can move a metal's low modes far: in our tests a denser mesh raised one by half in one metal, and made a large imaginary one real in another.", "Wavevectors q are in the reciprocal axes of the conventional cell."], "caution": "Some of these results are doubtful; see the notes after them.", "structure": {"cell": {"a": 19.172, "b": 3.482, "c": 7.141, "beta": 97.17}, "sites": [["Ge", "4i", 0.1053, 0, 0.3783], ["Ge", "4i", 0.3371, 0, 0.0869], ["As", "4i", 0.2378, 0, 0.3831], ["S", "4i", 0.0969, 0, 0.759], ["S", "4i", 0.4273, 0, 0.8272]], "relaxed_in": "r²SCAN+rVV10", "starting_structure": "a calculated one from the Alexandria database"}, "values": {"conductivity_W_per_m_K": null}, "ground_state": {"method": "r²SCAN+rVV10", "program": "our DFT code", "energy_above_hull_meV_per_atom": 197, "magnetic_order": "none"}, "notes_on_the_results": {"notes": ["No conductivity was calculated, since the Boltzmann equation needs every phonon to be real.", "The imaginary modes weren't calculated again with more k-points, although too few can make one where the bands are steep.", "There are imaginary modes at 5 of the 6 wavevectors that were calculated. The lowest calculated mode is 127i cm⁻¹ at q = (0, 0, 1/2). It has 77% of its kinetic energy on S and 22% on Ge. S moves furthest. So the crystal, as calculated, would distort at 0 K, unless zero-point motion prevents it. Heat can make such a structure stable, which harmonic phonons can't show.", "The remaining notes are on the crystal's structure and ground state.", "Started from a learned potential's guess instead, DFT relaxes the crystal into another form, with space group C2/m and 22.35 Å³ per atom, which is 44 meV per atom lower, and which the energy above the hull doesn't count."]}, "run_times": {"this_property": ["Our DFT code, r²SCAN+rVV10 single point, 83 runs: from 14 s (10 atoms, 264 k-points) to 91 s (20 atoms, 132 k-points) on 16 vCPUs, summing to 51 min.", "phonopy, phonon spectrum and thermal properties from given force constants (10 atoms): 2 s on 4 vCPUs (AMD EPYC).", "phonopy, phonon density of states from given force constants (10 atoms): 2 s on 4 vCPUs (AMD EPYC).", "Together these used 14 vCPU-hours."]}}